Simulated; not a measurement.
{"formula": "C16H16O3", "space_group": "P-1", "property": "spin–orbit splittings at the band edges", "method": {"name": "r²SCAN with spin–orbit coupling", "program": "dft", "known_error": "In our tests on 11 semiconductors with no atom heavier than tellurium, r²SCAN's split-off energies were typically 5% under the measured ones (in Carrier and Wei, arXiv:cond-mat/0403409), while its gaps are usually too narrow, and its spin splittings have had only one test against measurement (Sakano et al., arXiv:1205.3005)."}, "notes": ["The bands, and so the gap, were made self-consistent with spin–orbit coupling, with no atom moved.", "The crystal has an inversion, which with time reversal keeps every level twofold, so no band's spins are split.", "Coordinates of k are in the reciprocal axes of the conventional cell.", "The remaining notes are on the crystal's structure and ground state.", "In a crystal of molecules, the gap in r²SCAN+rVV10 was typically 35 to 45% narrower than by G₀W₀ in our tests."], "values": {"r²SCAN_gap_without_the_coupling_eV": 3.61, "r²SCAN_gap_with_the_coupling_eV": 3.61, "valence_top_at": "zone-boundary point k = (0, 0.5, 0)", "conduction_bottom_at": "near k = (−0.33, 0.17, 0.25)", "valence_spin_splitting_meV": 0, "valence_spin_splitting_coefficient_α_eV_Å": 0, "conduction_spin_splitting_meV": 0, "conduction_spin_splitting_coefficient_α_eV_Å": 0}, "structure": {"cell": {"a": 7.57, "b": 7.759, "c": 11.144, "alpha": 101.69, "beta": 97.16, "gamma": 95.8}, "sites": [["C", "2i", -0.0271, 0.2291, 0.4393], ["C", "2i", -0.0127, 0.3391, 0.3471], ["C", "2i", 0.0377, 0.4156, 0.2708], ["C", "2i", 0.0871, 0.1418, 0.8172], ["C", "2i", 0.1425, 0.4744, 0.1806], ["C", "2i", 0.1308, 0.133, 0.4375], ["C", "2i", 0.2136, 0.2027, 0.0301], ["C", "2i", 0.2526, 0.324, 0.1443], ["C", "2i", 0.2692, 0.0344, 0.0158], ["C", "2i", 0.2679, 0.0756, 0.4134], ["C", "2i", 0.3367, 0.6881, 1], ["C", "2i", 0.3508, 0.981, 0.1193], ["C", "2i", 0.3581, 0.2736, 0.24], ["C", "2i", 0.3962, 0.1002, 0.2343], ["C", "2i", 0.4299, 0.0417, 0.3564], ["C", "2i", 0.4509, 0.4712, 0.6547], ["H", "2i", -0.0293, 0.3117, 0.5312], ["H", "2i", 0.0139, 0.2112, 0.7557], ["H", "2i", 0.0061, 0.0173, 0.8179], ["H", "2i", 0.0579, 0.4961, 0.0999], ["H", "2i", 0.151, 0.8641, 0.5824], ["H", "2i", 0.2148, 0.1152, 0.7853], ["H", "2i", 0.1921, 0.6774, 0.9709], ["H", "2i", 0.2253, 0.6013, 0.2228], ["H", "2i", 0.2419, 0.9434, 0.9267], ["H", "2i", 0.3292, 0.53, 0.6739], ["H", "2i", 0.3714, 0.5615, 0.0166], ["H", "2i", 0.4085, 0.7261, 0.9283], ["H", "2i", 0.4252, 0.3821, 0.5638], ["H", "2i", 0.4518, 0.9025, 0.341], ["H", "2i", 0.4518, 0.8808, 0.5827], ["H", "2i", 0.4902, 0.3991, 0.7266], ["O", "2i", 0.1182, 0.2579, 0.9366], ["O", "2i", 0.3892, 0.8128, 0.1153], ["O", "2i", 0.4079, 0.3934, 0.3506]], "relaxed_in": "r²SCAN+rVV10", "starting_structure": "a measured one from the Crystallography Open Database"}, "ground_state": {"method": "r²SCAN+rVV10", "program": "dft", "energy_above_hull_meV_per_atom": 347, "magnetic_order": "none"}, "notes_on_the_results": {"notes": ["Without the coupling, neither edge is a threefold level that lies clear of the other bands, so no split-off energy is given.", "The remaining notes are on the crystal's structure and ground state.", "Its volume ends 7% smaller than in the measured structure from which it began. The calculation leaves out thermal and zero-point expansion."]}, "run_times": {"this_property": ["r²SCAN single point, 2 runs (70 atoms): 21 s (18 k-points) and 33 s (72 k-points) on 16 vCPUs (Intel Xeon).", "r²SCAN single point with band energies, 2 runs (70 atoms, 18 k-points): 30 s (bands at 81 k-points) and 40 s (bands at 45 k-points) on 16 vCPUs (Intel Xeon).", "r²SCAN+SOC single point with band energies (70 atoms, 18 k-points, with a search for the band edges over many further k-points): 43 s on 16 vCPUs (Intel Xeon).", "Together these used 45 vCPU-minutes."]}}